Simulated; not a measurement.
{"formula": "C16H15FN4O", "space_group": "P-1", "property": "orbital make-up of the electronic states", "method": {"name": "r²SCAN+rVV10, with Löwdin's projections of the states", "program": "our DFT code", "known_error": "In our tests on 61 crystals, our DFT code and VASP agreed within 0.05 eV on a centre and 1 point on a share nine times in ten, but another choice of orbitals often changes a share by 10 to 60% of itself, and typically moves a centre by 0.1 eV, or by 0.3 for an early metal's d and 0.7 for a metal's p."}, "notes": ["Our DFT code projects the states on free atoms' orbitals, made orthogonal by Löwdin's method, and our own script averages over energy, so counts and shares are approximate.", "A shell's centre is the mean energy of the middle 80% of its filled states, over all its element's atoms, and its marks are the means around their 10% and 90% points. Its count includes its share of the bonds, so a formally empty shell has one too.", "Energies are from the valence-band top, and states are counted down to −12 eV. A shell may have gaps between its marks, so its centre is a mean and needn't be a level. Weight in a distant band can pull a mark far out, and the centre too.", "The shares of the highest filled and the lowest empty state are means over any states that are degenerate with them. Those within 0.3 eV can differ, since a flatter band nearby can outweigh that state.", "The rest of the states lies in shells that aren't named, such as most elements' outer s, or in no orbital, as between the atoms.", "The remaining notes are on the crystal's structure and ground state.", "In a crystal of molecules, the gap in r²SCAN+rVV10 was typically 35 to 45% narrower than by G₀W₀ in our tests."], "caution": "Some of these results are doubtful; see the notes after them.", "values": {"filled_shells": {"C 2p": {"electrons_per_atom": 2.6, "centre_eV": -5.49, "lower_mark_eV": -9.7, "upper_mark_eV": -1.6}, "H 1s": {"electrons_per_atom": 0.6, "centre_eV": -6.28, "lower_mark_eV": -10.1, "upper_mark_eV": -3.7}, "O 2p": {"electrons_per_atom": 4.6, "centre_eV": -3.53, "lower_mark_eV": -6.7, "upper_mark_eV": -1.4}, "N 2p": {"electrons_per_atom": 3.6, "centre_eV": -4.95, "lower_mark_eV": -9.5, "upper_mark_eV": -0.9}, "F 2p": {"electrons_per_atom": 5.2, "centre_eV": -6.51, "lower_mark_eV": -9.5, "upper_mark_eV": -3.8}}, "shares_within_0.3_eV_of_the_valence_band_top_percent": {"C 2p": 54, "N 2p": 40, "F 2p": 3, "O 2p": 1, "the rest": 2}, "shares_within_0.3_eV_of_the_conduction_band_bottom_percent": {"C 2p": 76, "O 2p": 9, "N 2p": 8, "H 1s": 1, "the rest": 5}, "shares_of_the_highest_filled_state_percent": {"C 2p": 54, "N 2p": 40, "F 2p": 3, "O 2p": 1, "the rest": 2}, "shares_of_the_lowest_empty_state_percent": {"C 2p": 79, "O 2p": 8, "N 2p": 5, "H 1s": 1, "the rest": 6}}, "structure": {"cell": {"a": 8.125, "b": 8.979, "c": 9.356, "alpha": 92.74, "beta": 80.17, "gamma": 76.78}, "sites": [["C", "2i", 0.0219, 0.3081, 0.399], ["C", "2i", 0.0305, 0.4398, 0.7552], ["C", "2i", 0.0447, 0.7892, 0.9472], ["C", "2i", 0.058, 0.1722, 0.4669], ["C", "2i", 0.0561, 0.7502, 0.0887], ["C", "2i", 0.1546, 0.6184, 0.6105], ["C", "2i", 0.1505, 0.8745, 0.8759], ["C", "2i", 0.1563, 0.3732, 0.3359], ["C", "2i", 0.1761, 0.7981, 0.159], ["C", "2i", 0.2257, 0.0994, 0.4725], ["C", "2i", 0.266, 0.9218, 0.9492], ["C", "2i", 0.2807, 0.8858, 0.0894], ["C", "2i", 0.3264, 0.2993, 0.3449], ["C", "2i", 0.3498, 0.4081, 0.6995], ["C", "2i", 0.3598, 0.1644, 0.411], ["C", "2i", 0.4061, 0.4519, 0.8401], ["H", "2i", 0.0489, 0.8739, 0.4862], ["H", "2i", 0.0513, 0.2449, 0.1058], ["H", "2i", 0.1409, 0.9065, 0.767], ["H", "2i", 0.1698, 0.3258, 0.8951], ["H", "2i", 0.186, 0.769, 0.2686], ["H", "2i", 0.2535, -0.0074, 0.5231], ["H", "2i", 0.2932, 0.4444, 0.0571], ["H", "2i", 0.3578, 0.2849, 0.6883], ["H", "2i", 0.3685, 0.9301, 0.1448], ["H", "2i", 0.3628, 0.5762, 0.8664], ["H", "2i", 0.4305, 0.3499, 0.2996], ["H", "2i", 0.4251, 0.2823, 0.9816], ["H", "2i", 0.4335, 0.4356, 0.606], ["H", "2i", 0.492, 0.1092, 0.4154], ["H", "2i", 0.453, 0.5774, 0.1808], ["O", "2i", 0.2806, 0.6642, 0.5566], ["N", "2i", 0.0647, 0.325, 0.8428], ["N", "2i", 0.1274, 0.5002, 0.2604], ["N", "2i", 0.1729, 0.4891, 0.6897], ["N", "2i", 0.3356, 0.3744, 0.9626], ["F", "2i", 0.3643, 0.0112, 0.883]], "relaxed_in": "r²SCAN+rVV10", "starting_structure": "a measured one from the Crystallography Open Database"}, "ground_state": {"method": "r²SCAN+rVV10", "program": "our DFT code", "energy_above_hull_meV_per_atom": 205, "magnetic_order": "none"}, "notes_on_the_results": {"notes": ["What a shell has below the lowest energy that is counted, as in the 2s bands of N, O and F, is left out, so its count can be short. That limit may run through a band here, so the marks and centres of H 1s may depend on it.", "The remaining notes are on the crystal's structure and ground state.", "Its volume ends 7% smaller than in the measured structure from which it began. The calculation leaves out thermal and zero-point expansion."]}, "run_times": {"this_property": ["Our DFT code, r²SCAN+rVV10 single point with density of states (74 atoms, 36 k-points, 294-point k-mesh for the density of states): 6.0 min on 16 vCPUs (AMD EPYC)."]}}